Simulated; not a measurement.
{"formula": "Cs2KAl3F12", "space_group": "R-3m", "property": "electric field gradients and quadrupole couplings", "method": {"name": "r²SCAN", "program": "dft", "known_error": "In our tests on 74 crystals, 83 quadrupole couplings of various elements lay typically 10% from the measured ones, and within 25% four times in five, though small ones can be far off."}, "notes": ["The gradients are for atoms at rest. Vzz is the tensor's principal value of largest size. A coupling is the size of eQVzz/h, for the isotope's tabulated quadrupole moment Q (Stone, IAEA, INDC(NDS)-0833, 2021). A site's number counts its element's sites in the structure's order.", "The remaining notes are on the crystal's structure and ground state.", "The gap of a halide in r²SCAN is typically 25 to 35% too narrow, by our tests."], "values": {"sites": {"Cs": {"Vzz_1e21_V_per_m2": -5.1, "asymmetry": 0.0, "isotope": "133Cs", "quadrupole_coupling_size_MHz": 0.423, "highest_NQR_line_MHz": 0.091}, "K": {"Vzz_1e21_V_per_m2": 0.92, "asymmetry": 0.0, "isotope": "39K", "quadrupole_coupling_size_MHz": 1.34, "highest_NQR_line_MHz": 0.668}, "Al": {"Vzz_1e21_V_per_m2": -3.04, "asymmetry": 0.07, "Vzz_axis": "towards a neighbouring F", "isotope": "27Al", "quadrupole_coupling_size_MHz": 10.8, "highest_NQR_line_MHz": 3.23}, "F1": {"Vzz_1e21_V_per_m2": 10.1, "asymmetry": 0.35}, "F2": {"Vzz_1e21_V_per_m2": 6.72, "asymmetry": 0.13}}}, "structure": {"cell": {"a": 7.07, "c": 18.76}, "sites": [["Cs", "6c", 0, 0, 0.3829], ["K", "3a", 0, 0, 0], ["Al", "9d", 0.5, 0, 0.5], ["F", "18h", 0.1244, 0.8756, 0.1597], ["F", "18h", 0.1541, 0.8459, 0.7402]], "relaxed_in": "r²SCAN", "starting_structure": "a calculated one from the Materials Cloud three-dimensional crystals database, as copied in the data set Massive Atomic Diversity"}, "ground_state": {"method": "r²SCAN", "program": "dft", "energy_above_hull_meV_per_atom": 0, "magnetic_order": "none"}, "notes_on_the_results": {"notes": ["Among the atoms of Al, Vzz lies along 3 different directions.", "By Löwdin's projections, Al's p orbital along the axis of Vzz holds 0.38 electrons, and the two across it 0.36 each on average. These counts move charge from anions to cations, so they compare only between sites with like neighbours, and to about 0.03 electron. In our tests an imbalance of under 0.2 electron followed the gradient poorly."]}, "run_times": {"this_property": ["r²SCAN single point with electric field gradients (18 atoms, 162 k-points): 17 s on 4 vCPUs (AMD EPYC).", "r²SCAN single point (18 atoms, 162 k-points): 17 s on 4 vCPUs (AMD EPYC).", "Together these used 2.3 vCPU-minutes."]}}